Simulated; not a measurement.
{"formula": "C7H3N2NaO6", "space_group": "P3_121", "property": "lattice thermal conductivity", "of": {"temperature_K": 600}, "method": {"name": "the phonons' Boltzmann equation with three-phonon, four-phonon and isotope scattering, and wave-like tunnelling between branches, on forces from r²SCAN+rVV10", "program": "The DFT code, phono3py 4.13 and FourPhonon 1.3, with our own scripts for the force constants", "known_error": "In our tests near 300 K, some in PBEsol, crystals that were too anharmonic for this method or had imaginary modes came out at 0.3 to 4 times the measured value."}, "notes": ["An element's sites are numbered in the order in which the structure lists them.", "Wavevectors q are in the reciprocal axes of the conventional cell.", "The remaining notes are on the crystal's structure and ground state.", "The gap in r²SCAN+rVV10 is typically 20 to 30% too narrow, by our tests."], "caution": "Some of these results are doubtful; see the notes after them.", "structure": {"cell": {"a": 10.642, "c": 6.269}, "sites": [["Na", "3a", 0.1285, 0, "1/3"], ["C", "3b", 0.2, 0, "5/6"], ["C", "3b", 0.3421, 0, "5/6"], ["C", "3b", 0.6066, 0, "5/6"], ["C", "6c", 0.0723, 0.574, 0.3212], ["C", "6c", 0.0732, 0.4443, 0.325], ["O", "6c", 0.0667, 0.1801, 0.316], ["O", "6c", 0.1664, 0.8034, 0.4636], ["O", "6c", 0.1914, 0.6442, 0.6445], ["N", "6c", 0.1491, 0.6813, 0.4882], ["H", "3b", 0.708, 0, "5/6"], ["H", "6c", 0.1307, 0.4228, 0.4488]], "relaxed_in": "r²SCAN+rVV10", "starting_structure": "a measured one from the Crystallography Open Database"}, "values": {"conductivity_W_per_m_K": null}, "ground_state": {"method": "r²SCAN+rVV10", "program": "dft", "energy_above_hull_meV_per_atom": 509, "magnetic_order": "none"}, "notes_on_the_results": {"notes": ["The conductivity isn't settled, since the calculation gives its phonons a mean width of 37.1% of their frequencies, counting none as over 100%, which is too wide for the method, whose limit is 8%. That width may be the method's error, since the crystal has stiff bonds, with phonons up to 3244 cm⁻¹, and where such bonds swing, as in a molecular ion, this method can overstate four-phonon scattering. Without four-phonon scattering, whose calculated rates are unsure once they are so high, the mean width would be 6.4%. The fitted force constants give no imaginary phonon.", "The solution itself came to 1.76 W/(m K), as a mean over directions. That and the figures below may be far off, and count as no values. In our tests, crystals that were too anharmonic mostly came out at 0.4 to 0.9 times their measured conductivities, but CuI at 4 times. The force constants were fitted to the forces in 48 randomly displaced supercells, with Born charges found by perturbation theory with r²SCAN.", "By direction, the solution came to 1.64 W/(m K) in the plane of a and b, and 2.01 along c.", "The heat capacity is 2.74 MJ/(m³ K). In displacements as large as classical thermal motion's, the cubic forces are 17% of the harmonic ones. The strongest bonds set that figure, which says little of a loosely held atom. Over all the modes, most of which carry little heat, the phonons' widths are on average 37.1% of their frequencies, and would be 6.4% without four-phonon scattering. Four-phonon collisions make 59% of the scattering of those that carry the heat.", "Half of the heat is carried by phonons below 89 cm⁻¹, and nine tenths below 280, in a spectrum that reaches 3244 and whose widest gap runs from 1664 to 3213. Half is carried by free paths of over 0.21 nm, in modes that hold 0.93% of the heat capacity. Half is carried by phonons that are faster than 1.1 km/s, and half by those that live longer than 0.22 ps. These medians follow whichever modes still carry the heat, so more scattering can raise them.", "By frequency, in steps of 200 cm⁻¹ from zero, the shares of the heat are 77, 14, 0, 2, 1 and 0%, with 5% above 1200. By branch, counted from the lowest at each wavevector, the first 6 carry 25, 13, 5, 1, 1 and 0%, and the other 165 together 55%.", "These are the 8 modes with the largest shares of the heat on this mesh of 63 wavevectors, each with its number of equivalent wavevectors, its frequency, speed and lifetime, and their joint share: branch 1 at q = (1/3, 0, 0), ×6, 27 cm⁻¹, 1.7 km/s, 0.53 ps, 15.8%; branch 2 at q = (1/3, 0, 0), ×6, 31 cm⁻¹, 2.1 km/s, 0.20 ps, 9.3%; branch 1 at q = (0, 0, 1/7), ×2, 20 cm⁻¹, 2.7 km/s, 0.55 ps, 8.0%; branch 3 at q = (0, 0, 1/7), ×2, 29 cm⁻¹, 3.1 km/s, 0.24 ps, 4.7%; branch 2 at q = (0, 0, 1/7), ×2, 20 cm⁻¹, 2.3 km/s, 0.28 ps, 3.0%; branch 29 at q = (0, 1/3, 1/7), ×6, 154 cm⁻¹, 0.96 km/s, 0.30 ps, 1.6%; branch 28 at q = (0, 1/3, 2/7), ×6, 147 cm⁻¹, 1.1 km/s, 0.23 ps, 1.5%; branch 28 at q = (0, 1/3, 1/7), ×6, 148 cm⁻¹, 1.2 km/s, 0.15 ps, 1.2%. The modes nearest Γ also stand for the longer waves that the mesh misses, so their shares, and those of the lowest frequencies, depend on the mesh. The four-phonon rates are sampled at random, so the lifetime and share of a mode that is scattered mostly that way can be far off.", "It would be 4% higher without four-phonon scattering, the same with one isotope of each element, and the same by relaxation times. Tunnelling between modes gives 99% of it, or 1.7 W/(m K), which is left out of the shares of the heat above. In grains of 100 nm, whose walls scatter every phonon, it is 1.76 W/(m K), or 100% as much. That includes 1.7 W/(m K) of tunnelling, which was calculated again with the walls' scattering added to the modes' widths. Of the heat in those grains, tunnelling aside, half is carried below 94 cm⁻¹ and nine tenths below 280, and the lowest three branches carry 43%. With tunnelling, the conductivity within such a grain is 1.64 W/(m K) along a, 1.64 along b and 2.01 along c. Tunnelling isn't calculated again for the mean values without four-phonon scattering and with one isotope of each element, but is held at 1.7 W/(m K).", "By the fitted force constants, the lowest optical mode at Γ is 46 cm⁻¹, with 56% of its kinetic energy on O (22% on O3 and 21% on O2), 19% on C and 15% on N; and the lowest mode of the waves that double the cell, at M, is 31 cm⁻¹, with 53% of its kinetic energy on O (30% on O3 and 14% on O2), 26% on C and 13% on N. Under 40 cm⁻¹ the fit can be off by tens of cm⁻¹, and can hide a weak instability. A mode can be low because its atoms are heavy, so these shares needn't show which atom is held most loosely.", "At 600 K its phonons are strongly damped. Heat then also shifts their frequencies, which is left out, and can change the value by a third or more. The widths and the four-phonon share may be too high, and the conductivity too low, since the crystal has stiff bonds, with phonons up to 3244 cm⁻¹, and where such bonds swing, as in a molecular ion, this method can overstate four-phonon scattering. Hydrogen's zero-point motion is large, and its effect on the force constants is left out. In our test, r²SCAN gave LiH 1.5 times its measured conductivity, and NaH 3 times a pressed pellet's.", "A separate calculation of its harmonic spectrum, by frozen waves, found no imaginary mode at its own wavevectors."]}, "run_times": {"this_property": ["Drawing of randomly displaced supercells: 7 s on 4 vCPUs (AMD EPYC).", "r²SCAN+rVV10 single point, 52 runs: from 13 s (171 atoms, 2 k-points) to 92 s (285 atoms, 4 k-points) on 16 vCPUs (Intel Xeon), summing to 32 min.", "r²SCAN DFPT permittivity and Born charges with their ground state (57 atoms, 36 k-points, further k-points of its own for the field's response): 30 s on 16 vCPUs (Intel Xeon).", "phono3py and FourPhonon, phonon Boltzmann transport with three-phonon scattering and randomly sampled four-phonon processes, after a fit of force constants to given forces (57 atoms, 63 three-phonon q-points): 15 min on 16 vCPUs (Intel Xeon).", "Together these used 13 vCPU-hours."]}}